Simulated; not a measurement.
{"formula": "Sr6SnGe2", "space_group": "Immm", "property": "plasma frequency and Fermi velocity", "method": {"name": "r²SCAN", "program": "The DFT code and BoltzTraP2 26.3.1", "known_error": "In our tests on 28 metals, its plasma frequencies missed the measured ones by 13% in the median and were mostly too high, most of all in the magnets Fe and FeSn, at 1.7 and 2.6 times the measured."}, "notes": ["BoltzTraP2 interpolated the bands from 428 irreducible k-points. The sums over the Fermi surface are at 300 K, without spin–orbit coupling. The plasma frequency is Drude's, unscreened. All electrons are taken to have one mean free path λ, which isn't calculated. Correlations that make electrons heavier are left out.", "These are the figures of the magnetic order that is given, and can change much with that order."], "caution": "The crystal's structure or ground state is in some doubt; see the notes after the results.", "structure": {"cell": {"a": 10.429, "b": 10.862, "c": 11.502}, "sites": [["Sr", "8l", 0, 0.195, 0.242], ["Sr", "8m", 0.3165, 0, 0.335], ["Sr", "8n", 0.2807, 0.1778, 0], ["Sn", "2a", 0, 0, 0], ["Sn", "2c", 0.5, 0.5, 0], ["Ge", "4g", 0, 0.3315, 0], ["Ge", "4j", 0.5, 0, 0.1148]], "relaxed_in": "r²SCAN", "starting_structure": "a calculated one from the Alexandria database"}, "values": {"plasma_frequency_eV": 1.99, "rms_fermi_velocity_1e5_m_per_s": 6.15, "resistivity_times_mean_free_path_1e-16_ohm_m2": 84.2, "lowest_plasma_frequency_eV": 0.82, "highest_plasma_frequency_eV": 3.18, "resistivity_times_mean_free_path_along_best_axis_1e-16_ohm_m2": 37.8, "resistivity_times_mean_free_path_along_worst_axis_1e-16_ohm_m2": 295, "spin_polarisation_of_current_percent": -7}, "ground_state": {"method": "r²SCAN", "program": "dft", "energy_above_hull_meV_per_atom": 85, "magnetic_order": "ferromagnetic", "kind_of_order_is_decided_in_this_method": false}, "notes_on_the_results": {"notes": ["The plasma frequency is 3.18 eV along b, 1.07 along a and 0.82 along c, with a root mean square of 1.99.", "The resistivity times λ is 37.8 × 10⁻¹⁶ Ω m² along b, 173 along a and 295 along c, with a harmonic mean of 84.2.", "The mean plasma frequency is 1.36 eV for the majority spin and 1.46 eV for the minority spin, which add in squares. In these sums the two spins have 0.03 and 0.11 states per eV and atom, with root-mean-square velocities of 8.62 and 5.14 × 10⁵ m/s. With one relaxation time, the current's spin polarisation is 7%, in favour of the minority spin.", "The remaining notes are on the crystal's structure and ground state.", "The magnetic order is undecided, since a rougher run with opposed spins, which are slight within the atomic spheres, ended near or below parallel spins and wasn't followed up. DFT often gives a metal weak moments that the real one lacks, so this one's may not be real."]}, "run_times": {"this_property": ["r²SCAN single point with band energies, 7 runs (18 atoms, 192 k-points, spin-polarised): from 71 s (bands at 25 k-points) to 7.8 min (bands at 320 k-points) on 16 vCPUs, summing to 26 min.", "BoltzTraP2, band interpolation and Boltzmann transport, 4 runs (18 atoms): from 3 s (10 bands, 145 irreducible k-points) to 4 s (10 bands, 428 irreducible k-points) on 4 vCPUs (AMD EPYC), summing to 15 s.", "Together these used 6.9 vCPU-hours."]}}